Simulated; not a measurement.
{"formula": "InAsTe3", "space_group": "P2_1/m", "property": "lattice thermal conductivity", "of": {"temperature_K": 300}, "method": {"name": "the phonons' Boltzmann equation with three-phonon, four-phonon and isotope scattering but none by electrons, and wave-like tunnelling between branches, on forces from r²SCAN+rVV10", "program": "The DFT code, phono3py 4.13 and FourPhonon 1.3, with our own scripts for the force constants", "known_error": "In our test of r²SCAN+rVV10 near 300 K on 14 crystals of layers or chains, and none of molecules, it was typically a factor of 1.4 from the measured value, and mostly too high. None of those was a metal or a magnet, or held hydrogen."}, "notes": ["The crystal is taken as perfectly ordered, and any mixing of its elements on one kind of site, as in a solid solution, would usually lower the conductivity, and greatly if their masses differ widely.", "The conductivity is a mean over directions, for the perfect lattice as it is at 0 K, whether or not that survives to this temperature.", "The force constants were fitted to the forces in 142 randomly displaced supercells, without the long-range forces of Born charges, which need a gap.", "Across weak bonds the value is the least sure: in three layered crystals, other random supercells moved it by 11 to 24%, and the ratio of the best direction to the worst by up to 37%.", "The strongest bonds set the cubic forces' share, which says little of a loosely held atom.", "The carriers' medians are weighted by the heat that each mode carries, and that of the free path needn't be the product of the other two. These medians follow whichever modes still carry the heat, so more scattering can raise them.", "The carriers' speed along a direction is only its part that way, and the figures that name no direction are of the mean.", "Branches are counted from the lowest at each wavevector.", "The phonons' mesh has 945 wavevectors, and a listed mode's share of the heat is that of all its equivalent wavevectors together. The modes nearest Γ also stand for the longer waves that the mesh misses, so their shares, and those of the lowest frequencies, depend on the mesh.", "Tunnelling between branches is in the conductivity, and is left out of the shares of the heat and of the medians.", "An element's sites are numbered in the order in which the structure lists them.", "The heat capacity and the diffusivity too are the vibrations' alone.", "The supercells' electrons are smeared by 0.2 eV, which weakens any anomaly that comes from the Fermi surface.", "Wavevectors q are in the reciprocal axes of the conventional cell.", "The values leave out spin–orbit coupling."], "caution": "Some of these results are doubtful; see the notes after them.", "structure": {"cell": {"a": 7.06, "b": 4.163, "c": 10.237, "beta": 90.63}, "sites": [["In", "2e", 0.086, 0.25, 0.3245], ["As", "2e", 0.4047, 0.25, 0.702], ["Te", "2e", 0.0841, 0.25, 0.8425], ["Te", "2e", 0.4321, 0.25, 0.1567], ["Te", "2e", 0.7456, 0.25, 0.4979]], "relaxed_in": "r²SCAN+rVV10", "starting_structure": "a calculated one from the Alexandria database"}, "values": {"conductivity_W_per_m_K": 1.1, "conductivity_by_axis_W_per_m_K": {"a": 1.2, "b": 1.6, "c": 0.48}, "isotopically_pure_conductivity_W_per_m_K": 1.1, "conductivity_in_100_nm_grains_W_per_m_K": 0.86, "conductivity_by_axis_within_one_100_nm_grain_W_per_m_K": {"a": 0.94, "b": 1.4, "c": 0.29}, "frequency_below_which_heat_is_carried_in_100_nm_grains_cm-1": {"50%": 32, "90%": 90}, "percent_of_heat_by_the_lowest_three_branches_in_100_nm_grains": 68, "lattice_thermal_diffusivity_mm2_per_s": 0.82, "isochoric_heat_capacity_MJ_per_m3_K": 1.35, "heat_carriers": {"median_free_path_nm": 21, "median_speed_km_per_s": 1.5, "median_lifetime_ps": 13, "percent_of_heat_capacity_that_carries_half_the_heat": 0.84}, "heat_carriers_along_the_best_direction": {"median_speed_km_per_s": 1.2, "median_lifetime_ps": 6.9, "percent_of_heat_capacity_that_carries_half_the_heat": 1.1}, "heat_carriers_along_the_worst_direction": {"median_speed_km_per_s": 1.1, "median_lifetime_ps": 52, "percent_of_heat_capacity_that_carries_half_the_heat": 0.06}, "frequency_below_which_heat_is_carried_cm-1": {"50%": 26, "90%": 79}, "percent_of_heat_by_frequency_cm-1": {"0 to 20": 35, "20 to 40": 36, "40 to 60": 11, "60 to 80": 8, "80 to 100": 3, "100 to 120": 2, "over 120": 5}, "percent_of_heat_by_branch": {"1": 21, "2": 24, "3": 30, "4": 2, "5": 2, "6": 2, "7 to 30": 18}, "modes_that_carry_the_most_heat": [{"branch": 3, "at": "q = (1/9, 0, 0)", "equivalent_wavevectors": 2, "frequency_cm-1": 17, "speed_km_per_s": 3.1, "lifetime_ps": 51, "percent_of_heat": 3.0}, {"branch": 3, "at": "q = (0, 0, 1/7)", "equivalent_wavevectors": 2, "frequency_cm-1": 11, "speed_km_per_s": 2.3, "lifetime_ps": 110, "percent_of_heat": 2.9}, {"branch": 3, "at": "q = (0, 1/15, 1/7)", "equivalent_wavevectors": 4, "frequency_cm-1": 21, "speed_km_per_s": 3.0, "lifetime_ps": 23, "percent_of_heat": 2.1}, {"branch": 3, "at": "q = (1/9, 1/15, 0)", "equivalent_wavevectors": 4, "frequency_cm-1": 25, "speed_km_per_s": 3.1, "lifetime_ps": 17, "percent_of_heat": 1.8}, {"branch": 3, "at": "q = (0, 1/15, 0)", "equivalent_wavevectors": 2, "frequency_cm-1": 18, "speed_km_per_s": 3.3, "lifetime_ps": 26, "percent_of_heat": 1.8}, {"branch": 1, "at": "q = (0, 0, 1/7)", "equivalent_wavevectors": 2, "frequency_cm-1": 6, "speed_km_per_s": 1.2, "lifetime_ps": 200, "percent_of_heat": 1.6}, {"branch": 3, "at": "q = (1/9, 1/15, −1/7)", "equivalent_wavevectors": 4, "frequency_cm-1": 27, "speed_km_per_s": 3.0, "lifetime_ps": 20, "percent_of_heat": 1.6}, {"branch": 3, "at": "q = (1/9, 0, 1/7)", "equivalent_wavevectors": 2, "frequency_cm-1": 19, "speed_km_per_s": 2.7, "lifetime_ps": 42, "percent_of_heat": 1.6}], "heat_capacity_weighted_anharmonic_linewidth_percent_of_frequency": 5.0, "cubic_forces_at_classical_thermal_displacements_percent_of_harmonic": 23, "four_phonon_percent_of_heat_carrying_phonons_scattering": 7, "tunnelling_percent_of_conductivity": 18}, "ground_state": {"method": "r²SCAN+rVV10", "program": "dft", "energy_above_hull_meV_per_atom": 25, "magnetic_order": "none"}, "notes_on_the_results": {"notes": ["In r²SCAN+rVV10 the crystal has no gap, or one of under 0.1 eV. Heat that electrons carry, which is most of a good metal's, is left out, and so is their scattering of phonons. In our test, InAs, InSb and black phosphorus, whose calculated gaps are under 0.1 eV, came within 13% of their measured conductivities. Cu, TiC and θ-TaN came within 15% of the lattice's part in published calculations that have that scattering, but W was 4 times as high. Al was about 2 to 3.5 times as high as published even without it. TiN, HfN, TaC and NbC, which were checked for their high values, were 4 to 9 times as high as published lattice parts.", "The conductivity would be 6% higher without four-phonon scattering, and 1% lower in the relaxation-time approximation.", "Our own correction for the longest sound waves, which phono3py's mesh samples poorly, gives 10% of the conductivity.", "The grains' walls are taken to scatter every phonon. The conductivity in grains includes 0.20 W/(m K) of tunnelling, which was calculated again with the walls' scattering added to the modes' widths. The values by axis within one grain include tunnelling.", "Tunnelling isn't calculated again for the mean values without four-phonon scattering and with one isotope of each element, but is held at 0.19 W/(m K).", "By the fitted force constants, the lowest optical mode at Γ is 38 cm⁻¹, moving the atoms mostly along a, with 62% of its kinetic energy on Te (38% on Te1 and 21% on Te2), 22% on In and 16% on As; and the lowest mode of the waves that double the cell, at q = (0, 0, 1/2), is 15 cm⁻¹, moving the atoms mostly along a, with 66% of its kinetic energy on Te (23% on Te2 and 23% on Te3), 21% on In and 13% on As. Under 40 cm⁻¹ the fit can be off by tens of cm⁻¹, and can hide a weak instability. A mode can be low because its atoms are heavy, so these shares needn't show which atom is held most loosely.", "At 300 K its phonons are strongly damped. Heat then also shifts their frequencies, which is left out, and can change the value by a third or more.", "A separate calculation of its harmonic spectrum, by frozen waves, found no imaginary mode at its own wavevectors.", "The remaining notes are on the crystal's structure and ground state.", "The ground state's bands, in r²SCAN+rVV10, touch or overlap only slightly, and that functional can close a real gap.", "Spin–orbit coupling takes the ground state's density of states at the Fermi level from 0.02 to 0.06 per eV per atom."]}, "run_times": {"this_property": ["Drawing of randomly displaced supercells: 2 s on 4 vCPUs (AMD EPYC).", "r²SCAN+rVV10 single point, 74 runs: from 45 s (30 atoms, 24 k-points) to 7.1 min (50 atoms, 12 k-points) on 4 vCPUs, summing to 2.7 h.", "r²SCAN+rVV10 single point, 64 runs: from 17 s (30 atoms, 24 k-points) to 2.3 min (40 atoms, 24 k-points) on 16 vCPUs, summing to 47 min.", "r²SCAN+rVV10 single point, 8 runs: from 3 s (30 atoms, 24 k-points) to 5 s (50 atoms, 24 k-points) on one H100 GPU, summing to 31 s.", "phono3py and FourPhonon, phonon Boltzmann transport with three-phonon scattering and randomly sampled four-phonon processes, after a fit of force constants to given forces (10 atoms, 945 three-phonon q-points): 11 min on 16 vCPUs (AMD EPYC).", "Together these used 27 vCPU-hours and 31 s of an H100."]}}